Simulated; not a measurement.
{"formula": "Zn2TeSe", "space_group": "R3m", "property": "point defect", "of": {"defect": "Se vacancy"}, "method": {"name": "HSE06 supercell at one k-point, with the atoms held where r²SCAN+rVV10 left them after a search in PBEsol, and corrected for its size", "program": "VASP 6.6.1, with our DFT code for the band gap and the permittivities, and pydefect 0.10.1 for the correction", "known_error": "Seven anion vacancies' levels were 0.5 eV from measured ones on average."}, "notes": ["Charges from +2 to 0 were calculated, in a supercell of 48 atoms whose images lie 11.0 Å apart. There, at one mean-value k-point, away from Γ, VASP relaxed seven defect structures with PBEsol, and then, with r²SCAN+rVV10, the best at each charge that the defect held. A relaxation stops, often at its first step in the second functional, once it is predicted to gain under 4 meV more in the first or 8 meV in the second, and that gain is counted. One that runs out of steps may have up to 50 meV left. The size correction (after Kumagai and Oba) uses a static permittivity of 10.0 to 10.2 by axis.", "The remaining notes are on the crystal's structure and ground state.", "Without spin–orbit coupling, a narrow gap in r²SCAN+rVV10 of a compound of Sb, Te, Hg or Tl can be too wide as well as too narrow.", "With spin–orbit coupling a gap in r²SCAN+rVV10 is usually too narrow, so it needn't be nearer the real one than the gap without."], "caution": "Some of these results are doubtful; see the notes after them.", "structure": {"cell": {"a": 4.151, "c": 20.311}, "sites": [["Zn", "3a", 0, 0, 0], ["Zn", "3a", 0, 0, 0.4894], ["Te", "3a", 0, 0, 0.6189], ["Se", "3a", 0, 0, 0.1201]], "relaxed_in": "r²SCAN+rVV10", "starting_structure": "a calculated one from the Materials Project"}, "values": {"host_band_gap_eV": 1.55, "stable_charges": null, "transition_levels": [{"charges": "+2/0", "above_valence_band_eV": 0.72, "below_conduction_band_eV": 0.82}]}, "ground_state": {"method": "r²SCAN+rVV10", "program": "our DFT code", "energy_above_hull_meV_per_atom": 31, "magnetic_order": "none"}, "notes_on_the_results": {"notes": ["VASP then ran HSE06 on three of the defect's structures and on the perfect cell, with the atoms held. Those are the states that were stable in r²SCAN or might become so, and the hybrid hasn't tested any other charge. The valence-band top is the perfect cell's highest level, moved by r²SCAN's step from its k-point to the true top, and the gap of 1.5 eV is HSE06's by our DFT code. These values leave out spin–orbit coupling, which narrows the ground state's gap by 0.26 eV.", "The study in r²SCAN has these doubts. A separate search, for the crystal's doping limits, found this defect lower, with a formation energy at the valence-band top of 4.85 eV at a charge of −2. So which charges are stable isn't settled, nor is any level or energy that this undercuts. The hybrid ran only on its structures, so a level beside a charge of −2 isn't settled here either.", "As the Fermi level rises through the gap, the defect's charge seems to go from +2 to 0. (+2/0) lies 0.72 eV above the valence-band top and 0.82 eV below the conduction-band bottom. It takes more than one electron at once (negative U), and there the charge +1 lies 0.49 eV higher. No negative state was found to be stable in the gap.", "Counting from the valence-band top, the study from r²SCAN+rVV10's energies, in the same gap, has (+2/0) at 0.59 eV.", "At a charge of +2, its 4 nearest Zn (at first 2.44 to 2.51 Å away) move about 0.7 Å outwards. At a charge of 0, its 4 nearest Zn (at first 2.44 to 2.51 Å away) move by up to 0.6 Å outwards and 0.7 Å inwards.", "No run was made at a negative charge, since the search stops where PBEsol shows no level of the defect's own for more electrons, so such a state isn't ruled out.", "The remaining notes are on the crystal's structure and ground state.", "Another structure of this formula, one from Alexandria in space group I-42d, lies 17 meV per atom below the crystal."]}, "run_times": {"this_property": ["Our DFT code, r²SCAN single point, 2 runs (4 atoms): 4 s (108 k-points) and 7 s (392 k-points) on 4 vCPUs.", "Our DFT code, r²SCAN single point with band energies, 3 runs (4 atoms): from 5 s (108 k-points, bands at 68 k-points) to 9 s (108 k-points, bands at 3 k-points) on 4 vCPUs, summing to 19 s.", "Our DFT code, HSE06 single point (4 atoms, 196 k-points): 26 s on 16 vCPUs (Intel Xeon).", "Our DFT code, r²SCAN DFPT Γ-point phonons, permittivity and Born charges with their ground state (4 atoms, 256 k-points, 864-point k-mesh for the density and further k-points of its own for the field's response): 2.5 min on 4 vCPUs (Intel Xeon Platinum 8488C).", "pydefect, finite-size charge corrections, 8 runs: 2 to 3 s each on 4 vCPUs, summing to 17 s.", "Its runs, timed or not, include those on the perfect crystal, and the semilocal search for the defect's structures."]}}